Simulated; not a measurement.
{"formula": "RbLaCdS3", "space_group": "Cmcm", "property": "relaxed structure and formation energy", "method": {"name": "r²SCAN+rVV10", "program": "dft"}, "notes": ["A learned potential took the relaxation's first steps, and DFT finished it. No distortion of lower symmetry was looked for, except any that an order of spins or orbitals brings, so the crystal may be unstable against one.", "The hull is built from a list of measured and predicted phases of these elements, in the same method. Most of those were relaxed by a learned potential and then loosely by DFT, which in a few left the potential's cell as it was.", "A label such as S1 counts that element's sites, in the structure's order.", "Our list of phases has no other structure of this formula, so none was compared.", "The gap in r²SCAN+rVV10 is typically 20 to 30% too narrow, by our tests."], "values": {"formation_energy_eV_per_atom": -1.691, "energy_above_hull_meV_per_atom": 32, "cohesive_energy_eV_per_atom": 4.29, "band_gap_eV": 2.94, "gap_is_direct": true, "least_direct_gap_eV": 2.94, "density_g_per_cm3": 4.15, "volume_Å3_per_atom": 28.88, "magnetic_order": "none", "dimensions_of_bonding": 3, "is_polar": false, "nearest_neighbours_Å": {"Cd–S": 2.49, "La–S": 2.9, "Rb–S": 3.36}, "neighbours": {"Rb": "8 S (2 at 3.36, 4 at 3.57 and 2 at 3.84 Å) and 2 Cd at 3.82 Å", "La": "6 S (4 at 2.90 and 2 at 2.94 Å) and 4 Cd at 3.57 Å [LaS₆ octahedron, angles 84 to 96°]", "Cd": "4 S (2 at 2.49 and 2 at 2.60 Å) and 4 La at 3.57 Å [CdS₄ tetrahedron, angles 107 to 118°]", "S1": "2 Cd at 2.60 Å (111° apart), 2 La at 2.94 Å and 2 Rb at 3.36 Å", "S2": "1 Cd at 2.49 Å, 2 La at 2.90 Å and 3 Rb (2 at 3.57 and 1 at 3.84 Å)"}, "lowest_mixture_of_other_formulas": [{"formula": "RbLaS2", "space_group": "R-3m", "share_of_atoms": 0.667, "formation_energy_eV_per_atom": -2.191, "structure_is_from": "the Materials Project"}, {"formula": "CdS", "space_group": "P6_3mc", "share_of_atoms": 0.333, "formation_energy_eV_per_atom": -0.786, "structure_is_from": "the Materials Project"}], "energy_above_that_mixture_meV_per_atom": 32}, "structure": {"cell": {"a": 4.291, "b": 14.435, "c": 11.191}, "sites": [["Rb", "4c", 0, 0.2577, 0.25], ["La", "4a", 0, 0, 0], ["Cd", "4c", 0, 0.5389, 0.25], ["S", "4c", 0, 0.9366, 0.25], ["S", "8f", 0, 0.3731, 0.5592]], "relaxed_in": "r²SCAN+rVV10", "before_relaxation": {"source": "a calculated one from the Alexandria database", "space_group": "Cmcm", "cell": {"a": 4.324, "b": 14.974, "c": 11.289}, "sites": [["Rb", "4c", 0, 0.2572, 0.25], ["La", "4a", 0, 0, 0], ["Cd", "4c", 0, 0.5362, 0.25], ["S", "4c", 0, 0.9365, 0.25], ["S", "8f", 0, 0.3784, 0.5592]]}}, "notes_on_the_results": {"notes": ["Through its 6 S, La shares edges with 2 La and 4 Cd, and corners with 2 La (La–S–La 144°). Through its 4 S, Cd shares edges with 4 La, and corners with 2 Cd (Cd–S–Cd 111°). That count leaves out Rb.", "The formation energy is relative to bcc Rb, double hcp La, hcp Cd and orthorhombic S₈.", "No moments survive from a start with parallel spins.", "The band gap is direct, at Γ. The valence bands are as high at a point near k = (0.12, 0, 0.03), to within 0.01 eV. Here k is in the reciprocal axes of the conventional cell."], "on_the_method": {"known_error": "On compounds with a large volume per atom in our tests, it missed measured formation enthalpies by 0.06 eV per atom and volumes by 1.7% on average. Its competing phases and elements may have used any of our builds. Put on one zero, their energies agreed within 0.13 meV per atom in nine of ten, but about one magnetic run in fifty ended in another state."}}, "run_times": {"relaxation_and_ground_state": ["The learned potential PET-MAD, first guess at the structure, which DFT may not use (12 atoms): 18 s on 4 vCPUs (AMD EPYC).", "r²SCAN+rVV10 single point, 2 runs (12 atoms): 14 s (24 k-points, spin-polarised) and 16 s (108 k-points) on 4 vCPUs (Intel Xeon).", "r²SCAN+rVV10 relaxation (12 atoms, 24 k-points, 7 steps): 23 s on 4 vCPUs (Intel Xeon).", "r²SCAN+rVV10 single point with band energies (12 atoms, 24 k-points, bands at 52 k-points): 17 s on 16 vCPUs (Intel Xeon).", "r²SCAN+rVV10 single point with band energies, 2 runs (12 atoms, 24 k-points): 9 s (bands at 10 k-points) and 11 s (bands at 14 k-points) on 4 vCPUs (Intel Xeon).", "Together these used 11 vCPU-minutes."]}}